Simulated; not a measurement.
{"formula": "GeO2", "space_group": "P3_121", "property": "point defect", "of": {"defect": "Tb on Ge's site"}, "method": {"name": "HSE06 supercell at one k-point, with the atoms relaxed from where r²SCAN left them after a search in PBEsol, and corrected for its size, with r²SCAN's changes of energy in a larger supercell of 162 atoms, with the 4f electrons of Tb held in the core, as many as Tb³⁺ has", "program": "VASP 6.6.1, with our DFT code for the band gap and the permittivities, and pydefect 0.10.1 for the correction", "known_error": "This sort of defect wasn't checked systematically, but donors' levels deeper than 0.1 eV were 0.3 eV from measured ones on average, and anion vacancies' 0.5 eV; any level at which the 4f shell of Tb gains or loses an electron is missing, and so is any charge that needs one; it binds localised holes less deeply than our study in r²SCAN, by up to 2 eV in the widest gaps; those tests had no larger supercell and no relaxation in the hybrid."}, "notes": ["Charges from +3 to −1 were calculated, in a supercell of 72 atoms whose images lie 10.0 Å apart. There, at one mean-value k-point, away from Γ, VASP relaxed 29 defect structures with PBEsol, and then, with r²SCAN, the best at each charge that the defect held. A relaxation stops, often at its first step in the second functional, once it is predicted to gain under 4 meV more in the first or 8 meV in the second, and that gain is counted. One that runs out of steps may have up to 50 meV left. The size correction (after Kumagai and Oba) uses a static permittivity of 5.9 to 6.0 by axis.", "The remaining notes are on the crystal's structure and ground state.", "A real form can lie above another if it is made at high pressure or temperature. DFT can also misrank two forms, as r²SCAN puts rutile above anatase, and hcp Co above bcc.", "The gap in r²SCAN is typically 20 to 30% too narrow, by our tests."], "caution": "Some of these results are doubtful; see the notes after them.", "structure": {"cell": {"a": 4.988, "c": 5.676}, "sites": [["Ge", "3a", 0.4511, 0, "1/3"], ["O", "6c", 0.093, 0.6969, 0.4233]], "relaxed_in": "r²SCAN", "starting_structure": "a measured one from the Crystallography Open Database"}, "values": {"host_band_gap_eV": 5.59, "stable_charges": [3, 2, 1, -1], "transition_levels": [{"charges": "+3/+2", "above_valence_band_eV": 1.07, "below_conduction_band_eV": 4.52}, {"charges": "+2/+1", "above_valence_band_eV": 1.39, "below_conduction_band_eV": 4.2}, {"charges": "+1/-1", "above_valence_band_eV": 1.95, "below_conduction_band_eV": 3.64}]}, "ground_state": {"method": "r²SCAN", "program": "our DFT code", "energy_above_hull_meV_per_atom": 58, "magnetic_order": "none"}, "notes_on_the_results": {"notes": ["VASP then relaxed the perfect cell and six of the defect's structures in HSE06, on the same lattice. The perfect cell's atoms moved by up to 0.02 Å, which gained 0.11 eV, and the defect's structures were given the same moves beforehand. The valence-band top is the perfect cell's highest level, moved by r²SCAN's step from its k-point to the true top. The gap of 5.59 eV is HSE06's by our DFT code on r²SCAN's structure, plus the 0.13 eV by which relaxing widened it at the cell's k-point.", "With r²SCAN, VASP also relaxed the states that are stable or nearly so in a larger supercell, of 162 atoms whose images lie 14.3 Å apart, and corrected them likewise. That changed their energies by +0.38 eV at +3, +0.25 eV at +2, −0.25 eV at +1, −0.03 eV at 0 and +0.01 eV at −1. HSE06 wasn't run in that cell, and its energies at those charges are given the same changes. A still larger cell might move a level by up to as much again, either way.", "As the Fermi level rises through the gap, the defect's charge goes from +3 to +2, then +1, then −1. (+3/+2) lies 1.07 eV above the valence-band top and 4.52 eV below the conduction-band bottom. (+2/+1) lies 1.39 eV above the valence-band top and 4.20 eV below the conduction-band bottom. (+1/−1) lies 1.95 eV above the valence-band top and 3.64 eV below the conduction-band bottom. It takes more than one electron at once (negative U), and there the charge 0 lies 0.14 eV higher.", "Counting from the valence-band top, the study from r²SCAN's energies, in HSE06's gap of 5.46 eV on r²SCAN's structure, has (+3/+2) at 1.02 eV; (+2/+1) at 1.16 eV; (+1/0) unsettled at 1.36 eV; (0/−1) at 2.41 eV. That study's energy at a charge of 0 isn't plain r²SCAN's, whose self-interaction tends to spread a carrier. The trapped hole's energy is taken from its orbital, as calculated in the same structure without that carrier.", "At a charge of −1, it has 4 O at 2.10 Å, where Ge had 4 O at 1.74 Å, and lies 0.3 Å off the site. At a charge of +1, it has 5 O at 2.07 to 2.47 Å, where Ge had 4 O at 1.74 Å, and lies 1.5 Å off the site, and 2 O atoms have moved 1.0 to 1.1 Å off their sites. At a charge of +2, with one unpaired electron and 73% of the atoms' spin on one O, it has 5 O at 2.05 to 2.45 Å, where Ge had 4 O at 1.74 Å, and lies 1.9 Å off the site, and one O atom has moved 2.0 Å off its site. At a charge of +3, it has 5 O at 2.07 to 2.51 Å, where Ge had 4 O at 1.74 Å, and lies 2.1 Å off the site, and one O atom has moved 1.8 Å off its site.", "The defect's own relaxation in HSE06 gained 0.08 eV at +3, 0.08 eV at +2, 0.03 eV at +1, 0.36 eV at 0 and 0.02 eV at −1. With self-interaction taken out, the study in r²SCAN traps a hole 2.41 eV from the valence-band top, at a charge of 0. Methods can differ by half an eV or more on such a carrier, even on one structure.", "The following capture's numbers are only for information, and aren't settled, since one of its two states isn't counted as stable. At a charge of 0 the defect can capture an electron from the conduction-band bottom, which frees 3.78 eV. The atoms then move, by 5.9 amu^½ Å in mass-weighted distance, and give 1.52 eV to phonons, so the emission peaks at 2.26 eV. Of that relaxation, 0.35 eV is the correction for the cell's size, mostly for the ions' polarisation beyond it. The motion and its forces are only those within the cell. By the forces that set off that motion, the phonons' mean energy is 54 meV, and so the Huang–Rhys factor is 28. That makes the band 0.67 eV wide at half its height in the cold, and 0.76 eV at 300 K. The two states' parabolas cross 0.84 eV up, which is the classical barrier to capture without light. Any error in HSE06's gap passes into these energies. This capture is at the level (0/−1), 1.81 eV above the valence-band top and 3.78 eV below the conduction-band bottom. That isn't among the levels above, since the state at a charge of 0 misses being stable by 0.14 eV where it comes nearest. In that state, with one unpaired electron and 86% of the atoms' spin on one O, it has 4 O at 2.08 to 2.39 Å, where Ge had 4 O at 1.74 Å, and lies 0.6 Å off the site.", "At a charge of +3 and +2 at least one starting structure didn't settle, or rearranged the whole cell, and is left out. The 4f electrons of Tb are held in the core, so any band edge, level or trapping that they would bring is left out.", "At a charge of +3 it has moved so far that it is really an interstitial beside a vacancy. This Tb has no valence electron left to give once the defect's charge is −1, so at +1 and +3 the further holes are on the host's atoms, some of which may have formed a new bond. Only the nearest neighbours are listed, so longer bonds may be left out.", "HSE06 often makes so wide a gap too narrow, by a few tenths of an eV or, in the widest, by over 2 eV, so levels may lie further from one edge or both than is given, and one just inside the true gap may be missed.", "The remaining notes are on the crystal's structure and ground state.", "The crystal lies 58 meV per atom above another structure of this formula, one from the Materials Project in space group P4_2/mnm."]}, "run_times": {"this_property": ["Our DFT code, r²SCAN single point (9 atoms, 100 k-points): 4 s on 4 vCPUs (AMD EPYC).", "Our DFT code, HSE06 single point with band energies (9 atoms, 4×4×4 k-mesh, bands at 3 k-points): 20 s on 16 vCPUs (AMD EPYC).", "Our DFT code, r²SCAN single point with band energies (9 atoms, 144 k-points, bands at 4 k-points): 5 s on 4 vCPUs (AMD EPYC).", "Our DFT code, r²SCAN DFPT Γ-point phonons, permittivity and Born charges with their ground state (9 atoms, 100 k-points, 100-point k-mesh for the density and further k-points of its own for the field's response): 9 s on 16 vCPUs (AMD EPYC).", "pydefect, finite-size charge corrections, 44 runs: 2 to 3 s each on 4 vCPUs, summing to 96 s.", "Its runs, timed or not, include those on the perfect crystal, and the semilocal search for the defect's structures."]}}